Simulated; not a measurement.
{"formula": "Ca2MoF8", "space_group": "C2/m", "property": "magnetic ground state among collinear orders", "method": {"name": "r²SCAN+U (U = 2.7 eV on Mo)", "program": "dft", "known_error": "On oxides and halides with a U in our tests, it told rightly whether a magnet has a net moment or is an antiferromagnet in 158 of 184, missed measured ordered moments by 0.3 μB on average, and gave an order to 10 of 11 that really have none. Its competing phases and elements may have used any of our builds. Put on one zero, their energies agreed within 0.13 meV per atom in nine of ten, but about one magnetic run in fifty ended in another state."}, "notes": ["The moments are spins alone, and a site's is that within a sphere whose radius is about 0.4 of its atom's shortest bond. That holds only a third to three quarters of a 4d or 5d ion's spin.", "A label such as F1 counts that element's sites, in the structure's order.", "The gap in r²SCAN+U may be too narrow, but a U on Mo or W can also open a gap in a crystal that is really a metal."], "caution": "Some of these results are doubtful; see the notes after them.", "values": {"magnetic_order": "ferromagnetic", "kind_of_order_is_decided_in_this_method": false, "net_moment_μB_per_formula_unit": 2.0, "magnetisation_T": 0.15, "site_moments_μB": {"Mo": 1.15, "F1": 0.03}, "list_of_orders": [{"order": "spins opposed in none of the Mo–Mo pairs at 3.66 Å, all at 5.96 Å and none at 8.03 Å", "energy_meV_per_magnetic_atom": 0.0}, {"order": "spins opposed in none of the Mo–Mo pairs at 3.66 Å, all at 5.96 Å and all at 8.03 Å", "energy_meV_per_magnetic_atom": 0.0}, {"order": "parallel spins", "energy_meV_per_magnetic_atom": 0}, {"order": "spins opposed in none of the Mo–Mo pairs at 3.66 Å, none at 5.96 Å and all at 8.03 Å", "energy_meV_per_magnetic_atom": 0.0}, {"order": "spins opposed in all of the Mo–Mo pairs at 3.66 Å, half at 5.96 Å and none at 8.03 Å", "energy_meV_per_magnetic_atom": 2.3}]}, "structure": {"cell": {"a": 11.343, "b": 3.664, "c": 8.031, "beta": 105.85}, "sites": [["Ca", "4i", 0.2368, 0, 0.6888], ["Mo", "2a", 0, 0, 0], ["F", "4i", 0.0812, 0, 0.8103], ["F", "4i", 0.184, 0, 0.1275], ["F", "4i", 0.329, 0, 0.4687], ["F", "4i", 0.4497, 0, 0.8579]], "relaxed_in": "r²SCAN+U (U = 2.7 eV on Mo)", "starting_structure": "a calculated one from the Alexandria database"}, "ground_state": {"method": "r²SCAN+U", "program": "dft", "energy_above_hull_meV_per_atom": 71}, "notes_on_the_results": {"notes": ["By their coarse meshes of k-points, the list's energies can be several meV off.", "The magnetic order is undecided, since the lowest states are too close to rank with confidence. One of them has opposed spins and no net moment, and the values are for another.", "This is the lowest state found from nine collinear starts. The list's distances and energies, per Mo, are from rougher runs with fewer k-points, on the structure relaxed from parallel spins. With the full k-points, and relaxed only where that promised a gain, the best other state lies within 0.1 meV per Mo of it. The gap depends on the order: in r²SCAN+U and on the same k-points, another state, with opposed spins and no net moment, has a gap that is 0.07 eV wider. In the rougher runs, an opposed order at +2.3 meV per Mo has a gap in r²SCAN+U that is 0.51 eV wider than parallel spins'. The list leaves out further states, from +1.1 up.", "The electrons with a U may settle in several states, and this is the lowest that a search found in this cell.", "A U works against bonds between atoms of Mo or W, and favours moments in their place. In our tests the U stretched the Mo–Mo pairs of four halides 0.6 to 0.7 Å beyond their measured lengths, which r²SCAN alone missed by 0.2 to 0.3. It stretched two other crystals' by 0.2, and left several as they were. In this crystal, atoms of Mo or W have moments, and their polyhedra share edges or faces. Not all such neighbours really bond. But if these do, their moments, their couplings and the gap may be false, and a form with shorter bonds may be more stable."]}}